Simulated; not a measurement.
{"formula": "Gd2W3O12", "space_group": "Pbcn", "property": "lattice thermal conductivity", "of": {"temperature_K": 300}, "method": {"name": "the phonons' Boltzmann equation with three-phonon, four-phonon and isotope scattering but none by spins, and wave-like tunnelling between branches, on forces from r²SCAN", "program": "The DFT code, phono3py 4.13 and FourPhonon 1.3, with our own scripts for the force constants", "known_error": "In our tests near 300 K, some in PBEsol, crystals that were too anharmonic for this method or had imaginary modes came out at 0.3 to 4 times the measured value."}, "notes": ["The crystal is taken as perfectly ordered, and any mixing of its elements on one kind of site, as in a solid solution, would usually lower the conductivity, and greatly if their masses differ widely.", "The forces are those of the antiferromagnetic state that was calculated, at 0 K. Heat that the spins carry is left out, and so is their scattering of phonons. That scattering would lower the lattice's part, above all where the spins are disordered. In our test at 300 K, MnF₂, MnO and MnTe, and NiO and Fe₂O₃ with a U, came out at 0.7 to 1.4 times their measured conductivities, but Cr₂O₃ at 3.4 times.", "An element's sites are numbered in the order in which the structure lists them.", "Wavevectors q are in the reciprocal axes of the conventional cell.", "The values leave out spin–orbit coupling.", "The remaining notes are on the crystal's structure and ground state.", "In a wide-gap oxide of Ti, V, Nb, Ta, Mo or W, the gap in r²SCAN is typically 0 to 15% below the measured edge of absorption, by our tests.", "r²SCAN can choose the wrong magnetic order, or give one to a crystal that really has none."], "caution": "Some of these results are doubtful; see the notes after them.", "values": {"conductivity_W_per_m_K": null}, "structure": {"cell": {"a": 14.229, "b": 10.164, "c": 10.267}, "sites": [["Gd", "8d", 0.1178, 0.2492, 0.0312], ["W", "4c", 0, 0.9749, 0.25], ["W", "8d", 0.1425, 0.3905, 0.3851], ["O", "8d", 0.0343, 0.3191, 0.4329], ["O", "8d", 0.0611, 0.1256, 0.8631], ["O", "8d", 0.0818, 0.0762, 0.1665], ["O", "8d", 0.1384, 0.4371, 0.9127], ["O", "8d", 0.1607, 0.3601, 0.2167], ["O", "8d", 0.2353, 0.32, 0.4775]], "relaxed_in": "r²SCAN", "starting_structure": "a calculated one from the Materials Project"}, "ground_state": {"method": "r²SCAN", "program": "dft", "energy_above_hull_meV_per_atom": 32, "magnetic_order": "antiferromagnetic", "kind_of_order_is_decided_in_this_method": false}, "notes_on_the_results": {"notes": ["The conductivity isn't settled, since at 300 K the calculated widths of its phonons are on average 38.1% of their frequencies, counting none as over 100%, and we trust this perturbation theory only up to 8%. Without four-phonon scattering, whose calculated rates are unsure once they are so high, the mean width would be 9.0%. The fitted force constants give no imaginary phonon.", "The mesh of phonons is too coarse for it. The solution itself came to 0.62 W/(m K), as a mean over directions. That and the figures below may be far off, and count as no values. In our tests, crystals that were too anharmonic mostly came out at 0.4 to 0.9 times their measured conductivities, but CuI at 4 times. The force constants were fitted to the forces in 36 randomly displaced supercells, with Born charges found by perturbation theory with PBEsol+U, on the crystal as relaxed in that, with a U of 6.2 eV on W.", "By direction, the solution came to 0.62 W/(m K) along a, 0.64 along b and 0.61 along c.", "The heat capacity is 1.45 MJ/(m³ K). In displacements as large as classical thermal motion's, the cubic forces are 14% of the harmonic ones. The strongest bonds set that figure, which says little of a loosely held atom. Over all the modes, most of which carry little heat, the phonons' widths are on average 38.1% of their frequencies, and would be 9.0% without four-phonon scattering. Four-phonon collisions make 64% of the scattering of those that carry the heat.", "Half of the heat is carried by phonons below 74 cm⁻¹, and nine tenths below 281, in a spectrum that reaches 1009 and whose widest gap runs from 353 to 824. Half is carried by free paths of over 0.24 nm, in modes that hold 3.9% of the heat capacity. Half is carried by phonons that are faster than 1.3 km/s, and half by those that live longer than 0.24 ps. These medians follow whichever modes still carry the heat, so more scattering can raise them.", "By frequency, in steps of 50 cm⁻¹ from zero, the shares of the heat are 44, 14, 17, 10, 5, 2 and 6%, with 2% above 350. By branch, counted from the lowest at each wavevector, the first 6 carry 12, 13, 2, 5, 1 and 2%, and the other 198 together 65%.", "These are the 8 modes with the largest shares of the heat on this mesh of 75 wavevectors, each with its number of equivalent wavevectors, its frequency, speed and lifetime, and their joint share: branch 2 at q = (0, 0, 1/5), ×2, 13 cm⁻¹, 1.9 km/s, 2.8 ps, 3.5%; branch 2 at q = (1/3, 0, 0), ×2, 11 cm⁻¹, 1.4 km/s, 3.6 ps, 3.3%; branch 1 at q = (1/3, 1/5, 0), ×4, 16 cm⁻¹, 1.6 km/s, 1.4 ps, 2.6%; branch 1 at q = (1/3, 0, 0), ×2, 10 cm⁻¹, 1.3 km/s, 2.3 ps, 1.9%; branch 2 at q = (0, 1/5, 0), ×2, 14 cm⁻¹, 1.8 km/s, 1.6 ps, 1.9%; branch 4 at q = (0, 0, 1/5), ×2, 25 cm⁻¹, 3.1 km/s, 0.53 ps, 1.8%; branch 1 at q = (0, 1/5, 0), ×2, 10 cm⁻¹, 1.3 km/s, 2.7 ps, 1.7%; branch 4 at q = (0, 1/5, 0), ×2, 24 cm⁻¹, 3.1 km/s, 0.42 ps, 1.5%. The modes nearest Γ also stand for the longer waves that the mesh misses, so their shares, and those of the lowest frequencies, depend on the mesh. The four-phonon rates are sampled at random, so the lifetime and share of a mode that is scattered mostly that way can be far off.", "It would be 19% higher without four-phonon scattering, the same with one isotope of each element, and the same by relaxation times. Tunnelling between modes gives 94% of it, or 0.59 W/(m K), which is left out of the shares of the heat above. In grains of 100 nm, whose walls scatter every phonon, it is 0.62 W/(m K), or 100% as much. That includes 0.59 W/(m K) of tunnelling, which was calculated again with the walls' scattering added to the modes' widths. Of the heat in those grains, tunnelling aside, half is carried below 74 cm⁻¹ and nine tenths below 282, and the lowest three branches carry 27%. With tunnelling, the conductivity within such a grain is 0.62 W/(m K) along a, 0.64 along b and 0.61 along c. Tunnelling isn't calculated again for the mean values without four-phonon scattering and with one isotope of each element, but is held at 0.59 W/(m K).", "By the fitted force constants, the lowest optical mode at Γ is 23 cm⁻¹, with 70% of its kinetic energy on O (18% on O4 and 13% on O6) and 27% on W (22% on W1); and the lowest mode of the waves that double the cell, at q = (1/2, 0, 1/2), is 13 cm⁻¹, with 48% of its kinetic energy on W (28% on W2 and 20% on W1), 32% on O and 20% on Gd. Under 40 cm⁻¹ the fit can be off by tens of cm⁻¹, and can hide a weak instability. A mode can be low because its atoms are heavy, so these shares needn't show which atom is held most loosely.", "At 300 K its phonons are strongly damped. Heat then also shifts their frequencies, which is left out, and can change the value by a third or more. The widths and the four-phonon share may be too high, and the conductivity too low, since the crystal has stiff bonds, with phonons up to 1009 cm⁻¹, and where such bonds swing, as in a molecular ion, this method can overstate four-phonon scattering.", "A separate calculation of its harmonic spectrum, by frozen waves, found no imaginary mode at its own wavevectors.", "The remaining notes are on the crystal's structure and ground state.", "The crystal's relaxation began in space group P2_1/c with 68 atoms in the primitive cell, and ended within 0.03 Å of the higher symmetry of space group Pbcn.", "The crystal lies 32 meV per atom above another structure of this formula, one from the Materials Project in space group C2/c.", "The magnetic order is undecided, since the lowest states are too close to rank with confidence."]}, "run_times": {"this_property": ["Drawing of randomly displaced supercells: 6 s on 4 vCPUs (AMD EPYC).", "r²SCAN single point, 40 runs (spin-polarised): from 60 s (204 atoms, 1 k-point) to 10 min (340 atoms, 2 k-points) on 16 vCPUs, summing to 2.5 h.", "PBEsol+U single point (68 atoms, 8 k-points, spin-polarised): 46 s on 16 vCPUs (Intel Xeon).", "PBEsol+U relaxation, 2 runs (68 atoms, spin-polarised): 78 s (8 k-points, 7 steps) and 2.8 min (36 k-points, 2 steps) on 16 vCPUs (Intel Xeon).", "PBEsol+U single point with band energies, 2 runs (68 atoms, 36 k-points, spin-polarised): 2.5 min (bands at 19 k-points) and 7.8 min (bands at 39 k-points) on 16 vCPUs.", "PBEsol+U DFPT permittivity and Born charges with their ground state (68 atoms, 8 k-points, further k-points of its own for the field's response, spin-polarised): 10 min on 16 vCPUs (Intel Xeon).", "phono3py and FourPhonon, phonon Boltzmann transport with three-phonon scattering and randomly sampled four-phonon processes, after a fit of force constants to given forces (68 atoms, 75 three-phonon q-points): 25 min on 16 vCPUs (AMD EPYC).", "Together these used 53 vCPU-hours."]}}